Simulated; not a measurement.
{"formula": "SrP3", "space_group": "C2/m", "property": "point defect", "of": {"defect": "Se on P's site", "site": ["P", "8j", 0.1513, 0.2476, 0.987]}, "method": {"name": "r²SCAN supercell at one k-point, searched from several starting structures in PBEsol, corrected for its size, and set against HSE06's band edges", "program": "VASP 6.6.1, with our DFT code for the band edges and the permittivity, and pydefect 0.10.1 for the correction"}, "notes": ["Only the nearest neighbours are listed, so longer bonds may be left out."], "caution": "Some of these results are doubtful; see the notes after them.", "structure": {"cell": {"a": 11.533, "b": 7.442, "c": 8.612, "beta": 103.82}, "sites": [["Sr", "4i", 0.0423, 0, 0.2401], ["Sr", "4i", 0.2933, 0, 0.7234], ["P", "4i", 0.3275, 0, 0.3396], ["P", "4i", 0.4154, 0, 0.1338], ["P", "8j", 0.0976, 0.263, 0.5235], ["P", "8j", 0.1513, 0.2476, 0.987]], "relaxed_in": "r²SCAN", "starting_structure": "a calculated one from the Materials Project"}, "values": {"host_band_gap_eV": 0.97, "stable_charges": null, "transition_levels": [{"charges": "+1/0", "above_valence_band_eV": null, "below_conduction_band_eV": null}, {"charges": "0/-1", "above_valence_band_eV": null, "below_conduction_band_eV": null}], "formation_energy_with_fermi_level_at_valence_band_top_eV": {"+1": 1.49, "0": null, "-1": 2.92}, "formation_energy_with_fermi_level_in_mid_gap_eV": null, "growth_for_these_energies": {"favours_the_defect": "most", "chemical_potentials_from_elements_at_0_K_eV": {"Se": -1.81, "P": -0.07}, "in_equilibrium_with": ["solid SrP₇ (structure by analogy)", "solid SrSe from the Materials Project"]}, "unpaired_electrons": {"+1": 0, "0": 1, "-1": 0}}, "ground_state": {"method": "r²SCAN", "program": "our DFT code", "energy_above_hull_meV_per_atom": 0, "magnetic_order": "none"}, "notes_on_the_results": {"notes": ["Charges from +1 to −1 were calculated, in a supercell of 48 atoms whose images lie 9.9 Å apart. There, at one mean-value k-point, away from Γ, VASP relaxed 13 defect structures with PBEsol, and then, with r²SCAN, the best at each charge that the defect held. A relaxation stops, often at its first step in the second functional, once it is predicted to gain under 4 meV more in the first or 8 meV in the second, and that gain is counted. One that runs out of steps may have up to 50 meV left. The size correction (after Kumagai and Oba) uses a static permittivity of 12.3 to 17.6 by axis. Of three sites it is on the one that is lowest at a charge of +1, by 0.80 and 0.82 eV in PBEsol. Its other charges were started only there, and on another site its levels may differ. Of the four sites that P has, only three were calculated.", "Aligned by the mean electrostatic potential, HSE06's valence-band top lies 0.27 eV below r²SCAN's, and its conduction-band bottom 0.11 eV above r²SCAN's, whose gap is 0.59 eV with the supercell's settings. Unless it is said below, a deep level stays put while those edges move, so its depth changes by that edge's shift.", "The charges' crossing (+1/−1) lies 0.71 eV above the valence-band top.", "At a charge of +1, it has 2 P at 2.37 Å, where P had 2 P at 2.20 to 2.23 Å. At a charge of −1, it has 1 P at 2.29 Å, where P had 2 P at 2.20 to 2.23 Å (of which 1 P is now 3.24 Å away), and lies 0.5 Å off the site. At a charge of 0 the defect has the localised electron. 33% of its orbital is on one P, with 20% on one Se and 11% on another P nearby. The first P's 2 bonds to P, of 2.14 to 2.22 Å, shorten by 0.01 Å, and its bond to Se, of 2.37 Å, lengthens by 0.53 Å. The P moves 0.29 Å relative to those neighbours.", "The following capture's numbers are only for information, and aren't settled, since the energy of one of its two charges isn't. At a charge of 0 the defect can capture a hole from the valence-band top, which frees 0.57 eV. The atoms then move, by 3.8 amu^½ Å in mass-weighted distance, and give 0.42 eV to phonons, so the emission peaks at 0.15 eV. Of that relaxation, 0.03 eV is the correction for the cell's size, mostly for the ions' polarisation beyond it. The motion and its forces are only those within the cell. By the forces that set off that motion, the phonons' mean energy is 17 meV, and so the Huang–Rhys factor is 24. That makes the band 0.20 eV wide at half its height in the cold, and 0.35 eV at 300 K. The two states' parabolas cross 0.01 eV up, which is the classical barrier to capture without light. Any error in HSE06's gap passes into these energies.", "Not every starting structure settled in the search for a distortion that traps an electron at a charge of +1, so a lower state at a charge of 0 may have been missed.", "At a charge of 0 the electron is loosely trapped. In our tests such ones came out up to 1.1 eV deeper than in HSE06, so that charge's energy and levels aren't settled. That charge may be the lowest in mid-gap, so the energy there isn't settled.", "These numbers aren't settled, and are only for information. The charges that came out stable are +1, 0 and −1. With the Fermi level at the valence-band top, the formation energy came out at 2.06 eV at a charge of 0. A localised carrier's energy is from an orbital of the distorted cell without it, and moves with its band edge from r²SCAN to HSE06. Counted from the valence-band top, the runs put the level (+1/0) at 0.57 eV and the level (0/−1) at 0.86 eV. In mid-gap the formation energy came out at 1.97 eV.", "The remaining notes are on the crystal's structure and ground state.", "At its size, the gap in r²SCAN is typically 20 to 40% too narrow, by our tests, and can be under half the real one."], "on_the_method": {"known_error": "Twenty donors' levels were 0.15 eV from measured ones on average, but the seven deeper than 0.1 eV were 0.4 off and the worst 1.4; formation energies were 0.5 eV off for Schottky and Frenkel pairs, nearly all in halides, and a like calculation of neutral oxygen vacancies was 0.8 eV off."}}, "run_times": {"this_property": ["Our DFT code, r²SCAN single point (16 atoms, 30 k-points): 11 s on 4 vCPUs (AMD EPYC).", "Our DFT code, HSE06 single point with band energies (16 atoms, 48 k-points, bands at 3 k-points): 2.3 min on 16 vCPUs (Intel Xeon).", "Our DFT code, r²SCAN single point with band energies (16 atoms, 75 k-points, bands at 4 k-points): 8 s on 4 vCPUs (AMD EPYC).", "Our DFT code, r²SCAN DFPT Γ-point phonons, permittivity and Born charges with their ground state (16 atoms, 128 k-points, further k-points of its own for the field's response): 3.6 min on 16 vCPUs (AMD EPYC).", "pydefect, finite-size charge corrections, 25 runs: 2 to 4 s each on 4 vCPUs (AMD EPYC), summing to 63 s.", "Its runs, timed or not, include those on the perfect crystal, and any on an element, but not those behind its hull of competing phases."]}}